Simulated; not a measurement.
{"formula": "CuRhS2", "space_group": "P2_1/m", "property": "spin–orbit splittings at the band edges", "method": {"name": "r²SCAN with spin–orbit coupling", "program": "dft", "known_error": "In our tests on 11 semiconductors with no atom heavier than tellurium, r²SCAN's split-off energies were typically 5% under the measured ones (in Carrier and Wei, arXiv:cond-mat/0403409), while its gaps are usually too narrow, and its spin splittings have had only one test against measurement (Sakano et al., arXiv:1205.3005)."}, "notes": ["The bands, and so the gap, were made self-consistent with spin–orbit coupling, with no atom moved.", "The crystal has an inversion, which with time reversal keeps every level twofold, so no band's spins are split.", "Coordinates of k are in the reciprocal axes of the conventional cell.", "The remaining notes are on the crystal's structure and ground state.", "r²SCAN puts Cu's and Ag's filled d levels too high, so such a compound's gap is typically 0.6 to 1.1 eV too narrow, and can close."], "structure": {"cell": {"a": 6.137, "b": 3.543, "c": 6.939, "beta": 107.12}, "sites": [["Cu", "2e", 0.1854, 0.25, 0.003], ["Rh", "2e", 0.7501, 0.25, 0.4913], ["S", "2e", 0.1352, 0.25, 0.684], ["S", "2e", 0.3475, 0.25, 0.3221]], "relaxed_in": "r²SCAN", "starting_structure": "a calculated one from the Alexandria database"}, "values": {"r²SCAN_gap_without_the_coupling_eV": 0.85, "r²SCAN_gap_with_the_coupling_eV": 0.84, "valence_top_at": "near k = (0.18, 0.14, −0.51)", "conduction_bottom_at": "near k = (0.28, 0.3, −0.4)", "valence_spin_splitting_meV": 0, "valence_spin_splitting_coefficient_α_eV_Å": 0, "conduction_spin_splitting_meV": 0, "conduction_spin_splitting_coefficient_α_eV_Å": 0}, "ground_state": {"method": "r²SCAN", "program": "dft", "energy_above_hull_meV_per_atom": 44, "magnetic_order": "none"}, "notes_on_the_results": {"notes": ["Without the coupling, neither edge is a threefold level that lies clear of the other bands, so no split-off energy is given."]}, "run_times": {"this_property": ["r²SCAN+SOC single point with band energies (8 atoms, 100 k-points, with a search for the band edges over many further k-points): 19 s on 16 vCPUs (AMD EPYC)."]}}